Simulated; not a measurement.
{"step": "Si2H6* → 2 SiH3*", "covered_by": "Cl*, 8 in the cell, or 6.9 a nm²", "face": "NiSi(111)", "about": "Part of a network of reactions for the thermal atomic layer deposition of NiSi on itself. The slab was cut from the crystal at rev-vdW-DF2's lattice (a = 5.156, b = 3.364, c = 5.600 Å), and is 8.2 Å thick, with its lowest 57% of atoms held and Ni and Si outermost. In rev-vdW-DF2 it had the lowest surface energy, by only 1 to 3%, of 39 endings of 9 low-index faces that aren't polar, each in its smallest cell, at chemical potentials midway between those of the film's equilibria with its two neighbouring solids. In rev-vdW-DF2's tests of this slab with Cl, CO and an adatom, a finer k-mesh than the energies' moved an energy of adsorption by up to 0.01 eV (0.8%), a wider cell (where the site was the same) by 0.009 eV (0.7%), and more held layers by 0.03 eV (2.3%), where the percentages are of those energies' mean size.", "method": "Plane-wave PAW DFT in our DFT code. rev-vdW-DF2 made the structures and vibrations, from starts that learned potentials proposed, and r²SCAN+rVV10, optB88-vdW and RPBE are single points on those structures. optB88-vdW is close kin to rev-vdW-DF2, so their agreement shows little. RPBE has no dispersion, so it binds large fragments too weakly, to the slab and to each other. A star marks what is adsorbed. Energies are electronic, with no zero-point energy unless they say so. PET-MAD ran with D3 dispersion. The slab is Ni42Si48, with its lowest 51 atoms held, in a cell of 1.16 nm² by 25 Å, with a dipole correction. Its k-mesh is 2×2 shifted for structures and 3×3 shifted for energies, which are extrapolated from a Gaussian smearing of 0.2 eV. Each energy had a search for lower electronic states. rev-vdW-DF2's also tested for a magnet, and the other methods have spin only where it found one. In a bond or a structure the slab's atoms are marked (s) and the layer's (l), and z is from the slab's highest atom under the layer alone. Atoms count as bonded within 1.22 times the sum of their covalent radii plus 0.1 Å, and hollows of different stacking aren't told apart. Wavenumbers are with the slab held still, so by the reduced mass the stretch of a bond to one of its atoms is too low, by up to about half where that atom is much the lighter. The layer is held still too, so the stretch of a heavy atom's bond to one of its light atoms can be several times too low. The layer's copies are spectators, and whatever the equation names is added to them. Every structure has that same count, which stay whole on the slab but are arranged anew, and its energy is taken against the layer alone, as its own search arranged it, which needn't be the lowest way. What is added can squeeze the spectators into the rest of a small cell, which can cost more than on a wide face at this coverage. Only a metal atom that is added, bare or in a complex, may bond to spectators, and not if one of its ligands is their like. Any other bond to one counts as another species, and so as another step. Whether such a layer would form, or last at a process's temperature, isn't tested here. Each reactant and product is at its lowest found, in a cell of its own with the whole layer. But Si2H6* was sought by landing the free molecule, so a lower form may lie behind a barrier. A path may pass through such a form, and the values still count from the given one.", "the_layer_alone_in_rev-vdW-DF2": {"copies_by_their_bonds": {"Cl to 1 Si": 6, "Cl to 1 Ni and 1 Si": 2}}, "search": "The learned potential PET-MAD began 18 scans and 40 guesses with the bonds half made, tried tops in 64 further arrangements of the spectators, and refined the lowest. DFT tried 1 of its lowest paths, and a lower one may exist. Moves between sites, of the spectators too, are taken to be faster than the step.", "known_errors": ["Against 15 barriers of small molecules on Ru, Rh, Ir and NiAl, derived from measurements (three are those of functionals that match molecular beams, one of them RPBE), the mean absolute error was 0.41 eV (46% of the mean size) in rev-vdW-DF2, 0.50 (55%) in r²SCAN+rVV10, 0.35 (39%) in optB88-vdW and 0.16 (18%) in RPBE. On average rev-vdW-DF2 put the 7 from the gas 0.56 eV (77%) too low, the 5 splittings on the surface 0.29 eV (31%) too low and the 3 recombinations 0.28 eV (22%) too high. In rev-vdW-DF2, 29 differences between them of over 0.2 eV (0.87 on average) were 58% off, and 86% had the right sign. So rev-vdW-DF2 missed our pass mark (0.2 eV and 25%, with differences under 50% off and 85% right in sign). RPBE met it. Trends between faces are barely tested. No measured case had a halogen, a precursor or a large ligand, or was on Mo or a silicide.", "That check is of clean faces. Among spectators only two values were checked, water's binding among O on Ru and CO's barrier to burning among O on Rh (with 0.44 of a layer, against the measured 0.5), and the mean absolute error was 0.18 eV (20% of the mean size) in rev-vdW-DF2, 0.33 (37%) in r²SCAN+rVV10, 0.18 (21%) in optB88-vdW and 0.27 (30%) in RPBE. These are too few for a pass.", "A lower arrangement may exist. A fragment that is no step's reactant has seldom had such a start.", "Of 161 random states and tops on covered faces, a search twice as long from another seed found one lower by over 0.1 eV for 29 (18%), by 1.12 eV at most, and only a higher one for 25. It found one for 1 of the 2 that had none.", "In 14 random cases with no spin in the narrower cells, VASP's r²SCAN+rVV10 gave the saddles' heights over their two ends within 0.008 eV of this program's on average (1.0% of their mean size), and 0.04 eV at worst."], "outcome": "On the lowest proposed path DFT couldn't converge this step's saddle, so the barrier is only an estimate, which may be too high or too low. The top is no stationary point: DFT relaxed it with its reacting coordinates held where PET-MAD's path was highest, and with springs on any other bond within the adsorbate that was about to part. ", "top_above_the_reactants_eV": {"clean": {"rev-vdW-DF2": 0.53, "r²SCAN+rVV10": 0.53, "optB88-vdW": 0.59, "RPBE": 0.62}}, "top_above_the_free_molecule_eV": {"clean": {"rev-vdW-DF2": 0.08, "r²SCAN+rVV10": -0.07, "optB88-vdW": 0.28, "RPBE": 1.0}}, "top_above_the_products_eV": {"clean": {"rev-vdW-DF2": 1.94, "r²SCAN+rVV10": 2.0, "optB88-vdW": 2.19, "RPBE": 2.18}}, "reaction_energy_eV": {"covered": {"rev-vdW-DF2": -0.57, "r²SCAN+rVV10": -0.81, "optB88-vdW": -0.42, "RPBE": -0.13, "range": "0.68 eV, 141% of their mean size (0.39 eV without RPBE)", "signs": "agree"}, "clean": {"rev-vdW-DF2": -1.41, "r²SCAN+rVV10": -1.47, "optB88-vdW": -1.6, "RPBE": -1.56}}, "in_rev-vdW-DF2": {"apart": {"Si2H6*": "Si to 1 Ni; H to 1 Ni", "SiH3*": "Si to 1 Ni and 1 Si; H to 1 Ni"}, "at_the_top": {"bonds_to_the_slab_Å": {"Si1–Ni(s)": [2.19, 2.21], "Si1–Si(s)": [2.57], "H3–Ni(s)": [1.54], "H4–Ni(s)": [1.59], "Si5–Si(s)": [2.47]}, "own_bonds_Å": {"Si1–H2": 1.48, "Si1–H3": 1.77, "Si1–H4": 1.66, "Si5–H6": 1.48, "Si5–H7": 1.49, "Si5–H8": 1.49}, "bader_charge_e": 0.42, "bader_charges_e": {"Si1": 1.61, "H2": -0.58, "H3": -0.31, "H4": -0.43, "Si5": 2.02, "H6": -0.63, "H7": -0.64, "H8": -0.62}, "work_function_eV": {"the_layer_alone": 5.57, "with_it": 5.16}, "wavenumbers_cm-1": "78i 93 126 215 232 242 332 439 447 476 502 523 572 784 816 874 936 1195 1631 1724 2143 2161 2206 2216", "to_the_nearest_spectators_Å": ["H6–Cl(l) 2.54", "H4–Cl(l) 2.60", "H4–Cl(l) 2.70"], "structure_Å": "Si1 0.00 0.00 1.30; H2 0.30 -0.31 2.71; H3 0.56 -1.52 0.58; H4 0.08 1.66 1.41; Si5 -2.91 0.65 2.40; H6 -3.05 2.05 2.85; H7 -2.07 -0.04 3.42; H8 -4.23 -0.03 2.28; Ni(s) -0.38 -1.11 -0.57; Si(s) -2.15 0.68 0.05; Ni(s) 0.08 1.62 -0.18; Cl(l) -3.88 4.03 1.50; Cl(l) 2.27 2.92 2.06; Cl(l) -0.79 4.12 2.09"}}, "notes": ["Si2H6* is bound differently on the clean face (Si to 2 Ni and 1 Si; H to 1 Ni (×2)), so the two faces' values are of unlike states.", "In RPBE the reactant lies above the free molecule at this structure, so barriers and rates from that state mean little there."], "doubts": ["Some of these results are doubtful; see the notes after them."], "notes_on_the_results": {"doubts": ["In rev-vdW-DF2 3 of 5 starts of Si2H6* on the clean face didn't stay as they were. The lowest of those became SiH3SiH2* + H*, 0.91 eV below the given state, which may be short-lived.", "The top, with the layer, moves an atom of the slab by about 1.35 Å, so it doesn't simply lie on the face as that was cut."]}, "run_times": ["a search for a fragment's layers with the learned potential PET-MAD (106 atoms): 2,197 s on 16 vCPUs (AMD EPYC).", "anneals by molecular dynamics, and relaxations with a learned potential, and not DFT (98 atoms): 112 s on one shared H100.", "relaxations with a learned potential, and not DFT (98 atoms): 1 s on one shared H100.", "rev-vdW-DF2 relaxation of a slab in our DFT code, 5 runs (98 atoms): 70 to 289 s each on 16 vCPUs (AMD EPYC, Intel Xeon).", "rev-vdW-DF2 single point on a slab in our DFT code, with a search for lower electronic states, 3 runs (98 to 106 atoms): 60 to 374 s each on 16 vCPUs (AMD EPYC, Intel Xeon).", "a search for a fragment's poses with the learned potential PET-MAD (98 atoms): 560 s on 16 vCPUs (AMD EPYC).", "a search for a step's saddles with the learned potential PET-MAD, 2 runs (98 to 106 atoms): 2,596 to 3,812 s each on 16 vCPUs (AMD EPYC).", "a search for a fragment's poses among spectators with the learned potential PET-MAD (106 atoms): 507 s on 16 vCPUs (AMD EPYC).", "rev-vdW-DF2 search for a saddle and its ends in our DFT code, with the learned potential PET-MAD choosing the steps (106 atoms): 5,867 s on 16 vCPUs (Intel Xeon).", "r²SCAN+rVV10 single point on a slab in our DFT code, with a search for lower electronic states, 2 runs (98 to 106 atoms): 213 to 278 s each on 16 vCPUs (AMD EPYC).", "optB88-vdW single point on a slab in our DFT code, with a search for lower electronic states, 2 runs (98 to 106 atoms): 46 to 86 s each on 16 vCPUs (AMD EPYC).", "RPBE single point on a slab in our DFT code, with a search for lower electronic states, 2 runs (98 to 106 atoms): 51 to 53 s each on 16 vCPUs (AMD EPYC).", "rev-vdW-DF2 force constants of an adsorbate by finite differences in our DFT code, 2 runs (106 atoms): 918 to 997 s each on 16 vCPUs (Intel Xeon)."]}